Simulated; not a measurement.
{"formula": "FeSiO3", "space_group": "Pbca", "property": "the elastic constants, and the bulk, shear and Young's moduli, in a hybrid", "method": {"name": "small strains in a hybrid, starting from the crystal as relaxed in HSEsol", "program": "dft", "run_in": "HSEsol", "as_run": ["The DFT code strained the relaxed crystal in HSEsol. Its stresses aren't corrected for its coarse k-mesh, since we make no such correction for a magnetic insulator."], "by_quantity": ["bulk modulus: HSEsol, Hill's mean"], "in_general": "The crystal is strained slightly along each independent direction, in the hybrid that relaxed it and its own magnetic order. Each cell's atoms are relaxed on a coarse k-mesh, and r²SCAN's change of stress on a fine one corrects for that, except in a magnetic or correlated insulator, or where a strain nearly closes r²SCAN's gap. The moduli are Hill's means at 0 K. The DFT code relaxes the crystal and each strained cell's atoms, and gives the stresses. Our own scripts combine them and fit the constants."}, "notes": ["The DFT code strained the relaxed crystal in HSEsol. Its stresses aren't corrected for its coarse k-mesh, since we make no such correction for a magnetic insulator."], "values": {"bulk_modulus_in_GPa": 90, "shear_modulus_in_GPa": 55, "Young's_modulus_in_GPa": 137}, "structure": {"cell": {"a": 5.219, "b": 18.3, "c": 9.009}, "sites": [["Fe", "8c", 0.1264, 0.1245, 0.1555], ["Fe", "8c", 0.1288, 0.1226, 0.5097], ["Si", "8c", 0.0524, 0.726, 0.6606], ["Si", "8c", 0.2141, 0.0266, 0.8337], ["O", "8c", 0.0399, 0.6862, 0.159], ["O", "8c", 0.0569, 0.6857, 0.5029], ["O", "8c", 0.0825, 0.5523, 0.7026], ["O", "8c", 0.1773, 0.1963, 0.7325], ["O", "8c", 0.1907, 0.5665, 0.9813], ["O", "8c", 0.2164, 0.5619, 0.3338]], "relaxed_in": "HSEsol", "starting_structure": "a measured one from the Crystallography Open Database"}, "notes_on_the_results": {"notes": ["Elastic constants in GPa (atoms relaxed under strains of about 1%, x along a and y in the plane of a and b): C₁₁ = 150, C₁₂ = 63.4, C₁₃ = 33.2, C₂₂ = 195, C₂₃ = 84.3, C₃₃ = 136, C₄₄ = 53.3, C₅₅ = 65.5, C₆₆ = 62.2.", "A polycrystal, by Hill's mean: bulk modulus 90.1 GPa, shear modulus 54.9 GPa, Young's modulus 137 GPa, Poisson's ratio 0.25."]}, "run_times": {"this_calculation": ["HSEsol relaxation in a fixed cell for the elastic constants, 7 runs (80 atoms, 4 k-points, spin-polarised): from 93 min to 3.5 h (both of those: 8 steps) on 32 vCPUs, summing to 16 h."]}}